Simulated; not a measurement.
{"formula": "NdPtSn", "space_group": "P-62m", "property": "relaxed structure and formation energy", "method": {"name": "r²SCAN", "program": "our DFT code", "known_error": "On compounds of trivalent lanthanides with 4f in the core in our tests, it missed measured volumes by 1.5% and five formation enthalpies by 0.1 eV per atom on average. Its competing phases and elements may have used one too. Put on one zero, their energies agreed within 0.13 meV per atom in nine of ten, but about one magnetic run in fifty ended in another state."}, "notes": ["A learned potential took the relaxation's first steps, and DFT finished it. No distortion of lower symmetry was looked for, except any that an order of spins or orbitals brings, so the crystal may be unstable against one.", "The values with spin–orbit coupling rest on a further run, with no atom moved. All the others leave it out. In our tests on six compounds, our DFT code and VASP differed by 0.01 eV per atom on average in the coupling's effect on the formation energy. The coupling's change in the states at the Fermi level is from a coarse mesh of k-points, which in our tests left it up to 0.06 per eV per atom off.", "The hull is built from a list of measured and predicted phases of these elements, in the same method. Most of those were relaxed by a learned potential and then loosely by DFT, which in a few left the potential's cell as it was.", "The states at the Fermi level are averaged over about 0.1 eV.", "A label such as Pt1 counts that element's sites, in the structure's order.", "The formation energy is relative to double hcp Nd, fcc Pt and grey Sn.", "Nd is calculated as trivalent, with its 4f electrons held in the core, so their moment and levels are left out. Its PAW file is pslibrary's, regenerated with an added f projector that was set by agreement with VASP.", "Holding 4f in the core leaves false steps in formation energy from one lanthanide to the next. The energy above the hull mostly cancels these steps. r²SCAN puts grey tin, the reference for Sn, about 0.1 eV per atom too far below white tin, the metal (against the real difference in Mehl et al., arXiv:2010.07168). So a metal's formation energy can be about 0.1 eV too high for each Sn atom, as our fit to measured intermetallics also finds, with a wide scatter. That changes its energy above the hull only where elemental Sn is a competing phase. A frozen 4f shell overstates the lanthanides' contraction. In our r²SCAN tests against measured cells, insulators' volumes were typically 2% too large with Pr or Nd and 1 to 2% too small with Dy to Tm, against 0.5% too large with Y, La or Lu.", "Its values with spin–orbit coupling are our DFT code's without it, plus the changes that VASP finds in r²SCAN, since our DFT code can't add it with our PAW files that hold 4f electrons in the core."], "values": {"formation_energy_eV_per_atom": -1.142, "energy_above_hull_meV_per_atom": 0, "band_gap_eV": 0.0, "states_at_fermi_level_per_eV_per_atom": 0.29, "unenhanced_sommerfeld_coefficient_mJ_per_K2_per_mol_of_atoms": 0.68, "density_g_per_cm3": 11.03, "volume_Å3_per_atom": 22.98, "magnetic_order_without_4f_moments": "none", "formation_energy_with_spin_orbit_eV_per_atom": -1.125, "band_gap_with_spin_orbit_eV": 0.0, "states_at_fermi_level_with_spin_orbit_per_eV_per_atom": 0.28, "dimensions_of_bonding": 3, "is_polar": false, "nearest_neighbours_Å": {"Pt–Sn": 2.82, "Nd–Pt": 3.09}, "neighbours": {"Nd": "5 Pt (4 at 3.09 and 1 at 3.12 Å) and 6 Sn (2 at 3.29 and 4 at 3.42 Å)", "Pt1": "6 Sn at 2.82 Å and 3 Nd at 3.12 Å", "Pt2": "3 Sn at 2.89 Å and 6 Nd at 3.09 Å", "Sn": "4 Pt (2 at 2.82 and 2 at 2.89 Å), 6 Nd (2 at 3.29 and 4 at 3.42 Å) and 2 Sn at 3.33 Å"}, "shortest_distances_of_other_pairs_Å": {"Nd–Nd": 3.98}, "lowest_mixture_of_other_formulas": [{"formula": "Nd2Pt2Sn", "space_group": "Immm", "share_of_atoms": 0.556, "formation_energy_eV_per_atom": -1.126, "structure_is_by_analogy": true}, {"formula": "NdPtSn2", "space_group": "Immm", "share_of_atoms": 0.444, "formation_energy_eV_per_atom": -0.895, "structure_is_by_analogy": true}], "energy_above_that_mixture_meV_per_atom": -119}, "structure": {"cell": {"a": 7.605, "c": 4.13}, "sites": [["Nd", "3f", 0.4098, 0, 0], ["Pt", "1a", 0, 0, 0], ["Pt", "2d", "1/3", "2/3", 0.5], ["Sn", "3g", 0.7472, 0, 0.5]], "relaxed_in": "r²SCAN", "before_relaxation": {"source": "a calculated one from the Materials Project", "space_group": "P-62m", "cell": {"a": 7.613, "c": 4.129}, "sites": [["Nd", "3f", 0.4091, 0, 0], ["Pt", "1a", 0, 0, 0], ["Pt", "2d", "1/3", "2/3", 0.5], ["Sn", "3g", 0.7467, 0, 0.5]]}}, "notes_on_the_results": {"notes": ["Another structure of this formula, one from the Materials Project in space group Pnma, lies 1 meV per atom above the crystal, which counts as a tie, and has nearly the same volume.", "The relaxed crystal is itself among the listed phases, one from the Materials Project, and the Materials Project or the COD lists a sample in its space group.", "No lower state came from starting with parallel spins."]}, "run_times": {"relaxation_and_ground_state": ["The learned potential PET-OMat, first guess at the structure, which DFT may not use (9 atoms): 10 s on 4 vCPUs (AMD EPYC).", "Our DFT code, r²SCAN single point, 5 runs (9 atoms): from 12 s (225 k-points, light settings) to 29 s (588 k-points) on 4 vCPUs (AMD EPYC), summing to 1.9 min.", "Our DFT code, r²SCAN relaxation (9 atoms, 225 k-points, 5 steps): 30 s on 4 vCPUs (AMD EPYC).", "Our DFT code, r²SCAN single point with band energies (9 atoms, 250 k-points, bands at 120 k-points): 14 s on 16 vCPUs (AMD EPYC)."]}}